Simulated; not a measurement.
{"formula": "Sb2S3", "space_group": "C2/m", "property": "point defect", "of": {"defect": "Mn on Sb's site", "site": ["Sb", "4i", 0.2461, 0, 0.6832]}, "method": {"name": "r²SCAN+rVV10 supercell at one k-point, searched from several starting structures in PBEsol, corrected for its size, and set against HSE06's band edges", "program": "VASP 6.6.1, with our DFT code for the band edges and the permittivity, and pydefect 0.10.1 for the correction", "known_error": "Twenty-nine levels of Ti to Cu, nearly all in tetrahedral semiconductors, were 0.2 eV from measured ones on average, but both in gaps of over 3.5 eV were 0.8 too high; formation energies were 0.5 eV off for Schottky and Frenkel pairs, nearly all in halides, and a like calculation of neutral oxygen vacancies was 0.8 eV off."}, "notes": ["Charges from +4 to −4 were calculated, in a supercell of 50 atoms whose images lie 9.5 Å apart. There, at one mean-value k-point, away from Γ, VASP relaxed 53 defect structures with PBEsol, and then, with r²SCAN+rVV10, the best at each charge that the defect held. A relaxation stops, often at its first step in the second functional, once it is predicted to gain under 4 meV more in the first or 8 meV in the second, and that gain is counted. One that runs out of steps may have up to 50 meV left. The size correction (after Kumagai and Oba) uses a static permittivity of 7 to 92 by axis. Of two sites it is on the one that is lowest at a charge of +4, by 0.05 eV in PBEsol. Its other charges were started only there, and on another site its levels may differ.", "The remaining notes are on the crystal's structure and ground state.", "The gap in r²SCAN+rVV10 is typically 20 to 30% too narrow, by our tests."], "caution": "The crystal's structure or ground state is in some doubt; see the notes after the results.", "values": {"host_band_gap_eV": 1.76, "stable_charges": [1, 0, -1, -2, -3], "transition_levels": [{"charges": "+1/0", "above_valence_band_eV": 0.24, "below_conduction_band_eV": 1.53}, {"charges": "0/-1", "above_valence_band_eV": 0.57, "below_conduction_band_eV": 1.2}, {"charges": "-1/-2", "above_valence_band_eV": 1.51, "below_conduction_band_eV": 0.26}, {"charges": "-2/-3", "above_valence_band_eV": 1.62, "below_conduction_band_eV": 0.14}], "formation_energy_with_fermi_level_at_valence_band_top_eV": {"+4": 1.3, "+3": 1.04, "+2": 0.8, "+1": 0.66, "0": 0.9, "-1": 1.46, "-2": 2.97, "-3": 4.59, "-4": 6.7}, "formation_energy_with_fermi_level_in_mid_gap_eV": 0.58, "growth_for_these_energies": {"favours_the_defect": "most", "chemical_potentials_from_elements_at_0_K_eV": {"Mn": -2.23, "Sb": -0.46}, "in_equilibrium_with": ["solid SbS₂ (structure by analogy)", "solid MnSb₂S₄ from the Materials Project"]}, "unpaired_electrons": {"+1": 3, "0": 4, "-1": 5, "-2": 4, "-3": 5}, "capture_of_a_carrier": {"charge_before": 0, "captures": "electron", "zero_phonon_line_eV": 1.2, "relaxation_energy_eV": 0.51, "mean_phonon_energy_meV": 30, "huang_rhys_factor": 17.1, "classical_barrier_to_nonradiative_capture_eV": 0.23, "emission_peak_if_radiative_eV": 0.68, "emission_width_at_300_K_eV": 0.4}}, "structure": {"cell": {"a": 14.374, "b": 3.793, "c": 9.482, "beta": 97.82}, "sites": [["Sb", "4i", 0.0068, 0, 0.2928], ["Sb", "4i", 0.2461, 0, 0.6832], ["S", "4i", 0.1509, 0, 0.1715], ["S", "4i", 0.3533, 0, 0.5034], ["S", "4i", 0.4301, 0, 0.1468]], "relaxed_in": "r²SCAN+rVV10", "starting_structure": "a guess, made by putting other elements into another crystal's structure, and relaxing or resizing it with learned potentials"}, "ground_state": {"method": "r²SCAN+rVV10", "program": "our DFT code", "energy_above_hull_meV_per_atom": 41, "magnetic_order": "none"}, "notes_on_the_results": {"notes": ["Aligned by the mean electrostatic potential, HSE06's valence-band top lies 0.26 eV below r²SCAN+rVV10's, and its conduction-band bottom 0.16 eV above r²SCAN+rVV10's, whose gap is 1.34 eV with the supercell's settings. These values leave out spin–orbit coupling, which narrows the ground state's gap by 0.04 eV. Unless it is said below, a deep level stays put while those edges move, so its depth changes by that edge's shift.", "At a charge of +1, with three unpaired electrons and 87% of the atoms' spin on one Mn, it has 5 S at 2.19 to 2.39 Å, where Sb had 5 S at 2.45 to 2.84 Å, and lies 0.5 Å off the site. At a charge of 0, with four unpaired electrons and 91% of the atoms' spin on one Mn, it has 5 S at 2.39 to 2.43 Å, where Sb had 5 S at 2.45 to 2.84 Å, and lies 0.4 Å off the site. At a charge of −1, with five unpaired electrons and 96% of the atoms' spin on one Mn, it has 5 S at 2.40 to 2.61 Å, where Sb had 5 S at 2.45 to 2.84 Å, and lies 0.4 Å off the site. At a charge of −2, with four unpaired electrons and 92% of the atoms' spin on one Mn, it has 5 S at 2.37 to 2.60 Å and 1 Sb at 2.84 Å, where Sb had 5 S at 2.45 to 2.84 Å, and lies 0.4 Å off the site, and one Sb atom has moved 1.0 Å towards the defect's site. At a charge of −3, with five unpaired electrons and 94% of the atoms' spin on one Mn, it has 5 S at 2.42 to 2.80 Å and 1 Sb at 2.75 Å, where Sb had 5 S at 2.45 to 2.84 Å, and lies 0.3 Å off the site, and one Sb atom has moved 1.2 Å towards the defect's site.", "At a charge of 0 the defect can capture an electron from the conduction-band bottom, which frees 1.20 eV. The atoms then move, by 2.6 amu^½ Å in mass-weighted distance, and give 0.51 eV to phonons, so the emission peaks at 0.68 eV. Of that relaxation, 0.14 eV is the correction for the cell's size, mostly for the ions' polarisation beyond it. The motion and its forces are only those within the cell. By the forces that set off that motion, the phonons' mean energy is 30 meV, and so the Huang–Rhys factor is 17. That makes the band 0.29 eV wide at half its height in the cold, and 0.40 eV at 300 K. The two states' parabolas cross 0.23 eV up, which is the classical barrier to capture without light. Any error in HSE06's gap passes into these energies. Stiff modes rule the phonons' mean energy, so the Huang–Rhys factor is a lower bound. This isn't the light of a transition within Mn's own d or f shells, which wasn't calculated. In our tests in GaN, this method's emission peaks were 0.15 to 0.9 eV too low.", "Where Mn has a partly filled d or f shell, its levels are less sure, since r²SCAN misplaces such a shell. That near the conduction-band bottom, and at so high a charge, (−1/−2) and (−2/−3) may not lie in the gap at all, given the error of the correction for the cell's size.", "Elemental Mn is taken as antiferromagnetic, body-centred cubic δ-Mn. That came out below α-Mn, the real form at room temperature, in the collinear magnetic orders that we calculated. With the Fermi level less than 0.30 eV below the conduction-band bottom its energy is below zero, so it would form until it had pushed the Fermi level back.", "At a charge of +4, +3, +2 and −4, where it isn't stable, the last carriers may be the band's own, which only so small a cell holds near the defect. The level (+1/0) lies inside r²SCAN's own valence band, and would leave the gap if it moved with that edge to HSE06's. The level (−2/−3) lies inside r²SCAN's own conduction band, and would leave the gap if it moved with that edge to HSE06's. The charge −2 is stable by only 0.06 eV, which is within this method's error, so it may not be stable at all. Only the nearest neighbours are listed, so longer bonds may be left out.", "The remaining notes are on the crystal's structure and ground state.", "Started from a learned potential's guess instead, DFT relaxes the crystal into another form, with space group C2/m and 24.91 Å³ per atom, which is 13 meV per atom lower.", "The crystal lies 41 meV per atom above another structure of this formula, one from the Materials Project in space group Pnma."]}, "run_times": {"this_property": ["Our DFT code, r²SCAN single point, 2 runs (10 atoms): 8 s (40 k-points) and 14 s (144 k-points) on 4 vCPUs (AMD EPYC).", "Our DFT code, r²SCAN single point with band energies (10 atoms, 40 k-points, bands at 98 k-points): 8 s on 16 vCPUs (AMD EPYC).", "Our DFT code, r²SCAN single point with band energies, 4 runs (10 atoms): from 8 s (40 k-points, bands at 10 k-points) to 21 s (80 k-points, bands at 4 k-points) on 4 vCPUs (AMD EPYC), summing to 55 s.", "Our DFT code, HSE06 single point with band energies (10 atoms, 60 k-points, bands at 6 k-points): 2.8 min on 16 vCPUs (AMD EPYC).", "Our DFT code, r²SCAN DFPT Γ-point phonons, permittivity and Born charges with their ground state (10 atoms, 108 k-points, further k-points of its own for the field's response): 50 s on 16 vCPUs (AMD EPYC).", "Our DFT code, r²SCAN DFPT Γ-point phonons with their ground state (10 atoms, 432 k-points): 79 s on 16 vCPUs (AMD EPYC).", "pydefect, finite-size charge corrections, 62 runs: 2 to 4 s each on 4 vCPUs (AMD EPYC), summing to 2.7 min.", "Its runs, timed or not, include those on the perfect crystal, and any on an element, but not those behind its hull of competing phases."]}}